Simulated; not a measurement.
{"formula": "K3NaSn3Se8", "space_group": "P4/nbm", "property": "the band gap in LAK, TASK, mTASK or HLE17, semilocal stand-ins for a hybrid", "method": {"name": "a meta-GGA made for gaps, starting from the crystal as relaxed in r²SCAN+rVV10", "program": "VASP 6.6.1", "settings": {"functional": "mTASK"}, "run_in": "mTASK", "in_general": "Each meta-GGA is self-consistent on the ground state's structure and magnetic order, without spin–orbit coupling. Against measured gaps, our mean signed errors for s–p semiconductors and for insulators over 4.5 eV were: TASK +0.1 and −0.5 eV, mTASK +0.4 and +0.5, LAK −0.2 and −2.4, HLE17 −0.3 and −1.7, and r²SCAN −0.6 and −2.5. All were low for oxides with empty d shells, and TASK averaged −0.7 in oxides and fluorides. VASP gives the levels, and our own scripts find the band edges. Any check in GPAW calls Libxc through a wrapper of our own for LAK and HLE17, and makes some of its PAW files afresh."}, "structure": {"origin_choice": 2, "cell": {"a": 8.1, "c": 13.712}, "sites": [["K", "2a", 0.25, 0.25, 0], ["K", "4g", 0.25, 0.25, 0.2743], ["Na", "2c", 0.75, 0.25, 0], ["Sn", "2d", 0.75, 0.25, 0.5], ["Sn", "4h", 0.75, 0.25, 0.2445], ["Se", "8m", 0.0671, 0.9329, 0.145], ["Se", "8m", 0.0837, 0.9163, 0.6232]], "relaxed_in": "r²SCAN+rVV10", "starting_structure": "a measured one from the Crystallography Open Database"}, "values": {"band_gap_in_mTASK_in_eV": 2.64, "excess_of_the_least_direct_gap_over_the_band_gap_in_mTASK_in_eV": 0.02}, "notes_on_the_results": {"notes": ["Band gap in mTASK, by VASP, on the structure that r²SCAN+rVV10 gave: 2.64 eV, indirect, from a point near k = (0.12, 0.12, 0) to A. The least direct gap is 2.66 eV, at Γ. Here k is in the reciprocal axes of the conventional cell.", "Band gap in r²SCAN+rVV10 itself, by our DFT code in the ground state: 1.84 eV, direct, at Γ."]}, "run_times": {"this_calculation": ["VASP, mTASK ground state and band-edge search (30 atoms, 18 k-points): 35 min on 16 vCPUs (Intel Xeon)."]}}